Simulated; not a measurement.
{"formula": "AuIn5S8", "space_group": "F-43m", "property": "electric field gradients and quadrupole couplings", "method": {"name": "r²SCAN", "program": "dft", "known_error": "In our tests on 74 crystals, 83 quadrupole couplings of various elements lay typically 10% from the measured ones, and within 25% four times in five, though small ones can be far off."}, "notes": ["The gradients are for atoms at rest. Vzz is the tensor's principal value of largest size. A coupling is the size of eQVzz/h, for the isotope's tabulated quadrupole moment Q (Stone, IAEA, INDC(NDS)-0833, 2021). A site's number counts its element's sites in the structure's order.", "Spin–orbit coupling is left out, which can move the gradients at and beside Au and In. In our tests it moved some heavy elements' by next to nothing, and Bi's in Bi₂Se₃ by over half.", "The remaining notes are on the crystal's structure and ground state.", "The ground state's two gaps alone don't show whether spin–orbit coupling has inverted the bands."], "caution": "Some of these results are doubtful; see the notes after them.", "structure": {"cell": {"a": 10.857}, "sites": [["Au", "4a", 0, 0, 0], ["In", "4c", 0.25, 0.25, 0.25], ["In", "16e", 0.6305, 0.6305, 0.6305], ["S", "16e", 0.3838, 0.3838, 0.3838], ["S", "16e", 0.8684, 0.8684, 0.8684]], "relaxed_in": "r²SCAN", "starting_structure": "a calculated one from the Alexandria database"}, "values": {"sites": {"Au": {"Vzz_1e21_V_per_m2": 0.0}, "In1": {"Vzz_1e21_V_per_m2": 0.0}, "In2": {"Vzz_1e21_V_per_m2": 0.24, "asymmetry": 0.0, "Vzz_axis": "along ⟨111⟩", "isotope": "115In", "quadrupole_coupling_size_MHz": 4.46, "highest_NQR_line_MHz": 0.743}, "S1": {"Vzz_1e21_V_per_m2": 7.9, "asymmetry": 0.0, "isotope": "33S", "quadrupole_coupling_size_MHz": 13.3, "highest_NQR_line_MHz": 6.63}, "S2": {"Vzz_1e21_V_per_m2": 2.44, "asymmetry": 0.0, "isotope": "33S", "quadrupole_coupling_size_MHz": 4.1, "highest_NQR_line_MHz": 2.05}}}, "ground_state": {"method": "r²SCAN", "program": "dft", "energy_above_hull_meV_per_atom": 22, "magnetic_order": "none"}, "notes_on_the_results": {"notes": ["By Löwdin's projections, In2's p orbital along the axis of Vzz holds 0.51 electrons, and the two across it 0.51 each on average. These counts move charge from anions to cations, so they compare only between sites with like neighbours, and to about 0.03 electron. In our tests an imbalance of under 0.2 electron followed the gradient poorly.", "The remaining notes are on the crystal's structure and ground state.", "In r²SCAN, a gap as narrow as this crystal's is often half the real one, or less."]}, "run_times": {"this_property": ["r²SCAN single point with electric field gradients (14 atoms, 5×5×5 k-mesh): 9 s on 4 vCPUs (AMD EPYC).", "r²SCAN single point (14 atoms, 5×5×5 k-mesh): 13 s on 4 vCPUs (AMD EPYC).", "Together these used 88 vCPU-seconds."]}}